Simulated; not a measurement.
{"formula": "CuAl0.25Ga0.75Te2", "space_group": "I-42d", "property": "random alloy", "of": {"alloy": "CuAl1-xGaxTe2", "x": 0.75}, "method": {"name": "r²SCAN+rVV10 on a special quasirandom cell of 96 atoms, at 0 K and without the entropy of mixing; the gap is HSE06's without spin–orbit coupling, self-consistent on one k-point, plus what a dense mesh adds in the end members, and with degenerate band edges averaged", "program": "The DFT code, and icet 4.0 for the arrangement", "known_error": "In our tests on 14 alloys of tetrahedral semiconductors, the gap (with spin–orbit coupling, where that was calculated) was on average 0.2 eV narrower than the measured one (mostly at low temperature); outside the nitrides the bowing was on average 0.1 eV off, and usually too small; and six alloys' interaction parameters lay on average 0.03 eV from those fitted to phase diagrams, usually above."}, "notes": ["A point with no name holds a band edge of an end member, and in the alloy may lie on a valley's slope.", "The distances are means over each shared site's 4 nearest atoms.", "The formation energy is relative to fcc Cu, fcc Al, α-Ga and trigonal Te.", "Coordinates of k are in the reciprocal axes of the conventional cell."], "structure": {"cell": {"a": 6.004, "c": 11.955}, "sites": [["Cu", "4a", 0, 0, 0], [{"Al": 0.25, "Ga": 0.75}, "4b", 0, 0, 0.5], ["Te", "8d", 0.2389, 0.25, 0.125]], "relaxed_in": "r²SCAN+rVV10", "starting_structure": "one between the relaxed CuAlTe2 and CuGaTe2, both begun in the structure of CuAlTe2, which is a calculated one from the Materials Project"}, "values": {"band_gap_eV": 1.52, "band_gap_with_spin_orbit_eV": 1.35, "gap_type": "direct", "valence_top_at": "Γ", "conduction_bottom_at": "Γ", "gaps_to_the_conduction_edge_at_other_points_eV": {"zone-boundary point k = (0.5, 0.5, 0)": 1.67, "near k = (0.06, 0, 1)": 1.83}, "bowing_at_this_x_eV": 0.46, "end_members_gaps_in_this_structure_eV": {"CuAlTe2": 2.27, "CuGaTe2": 1.39}, "mixing_energy_meV_per_atom": 0.4, "interaction_parameter_eV_per_shared_site": 0.008, "formation_energy_eV_per_atom": -0.339, "density_g_per_cm3": 5.82, "volume_Å3_per_atom": 26.93, "volume_above_vegards_law_percent": 0.0, "mean_nearest_neighbour_distances_Å": {"Al–Te": 2.63, "Ga–Te": 2.64}}, "measured": ["Measured on CuAl0.25Ga0.75Te2 (alloy, I-42d): band gap 1.34 eV (nanostructure)."], "ground_state": {"method": "r²SCAN+rVV10", "program": "dft", "energy_above_hull_meV_per_atom": 0}, "notes_on_the_results": {"notes": ["The gap with spin–orbit coupling is HSE06's, less the 0.17 eV that the coupling takes from r²SCAN+rVV10's gap in this cell.", "The structure is the supercell's average, in CuAlTe2's symmetry, and the atoms lie up to 0.01 Å from its sites. A learned potential took the relaxation's first steps, and DFT finished it."]}, "run_times": {"this_property": ["r²SCAN+rVV10 single point, 4 runs (8 atoms): from 4 s (32 k-points) to 13 s (96 k-points) on 4 vCPUs (AMD EPYC), summing to 31 s.", "r²SCAN+rVV10 relaxation (8 atoms, 75 k-points, 5 steps): 21 s on 4 vCPUs (AMD EPYC).", "r²SCAN+rVV10 single point with band energies, 3 runs (8 atoms): from 8 s (75 k-points, bands at 30 k-points) to 10 s (75 k-points, bands at 49 k-points) on 4 vCPUs (AMD EPYC), summing to 26 s.", "r²SCAN+rVV10+SOC single point with band energies, 2 runs (8 atoms): 22 s (12 k-points, bands at 3 k-points) and 31 s (32 k-points, bands at 9 k-points) on 4 vCPUs (AMD EPYC).", "r²SCAN+rVV10+SOC single point with band energies (8 atoms, 32 k-points, with a search for the band edges over many further k-points): 13 s on 16 vCPUs (AMD EPYC).", "The learned potential PET-MAD, first guess at the structure, which DFT may not use (8 atoms): 11 s on 4 vCPUs (AMD EPYC).", "r²SCAN+rVV10 single point, 4 runs (8 atoms): from 11 s (96 k-points) to 17 s (256 k-points) on 4 vCPUs (AMD EPYC), summing to 59 s.", "r²SCAN+rVV10 relaxation (8 atoms, 5×5×5 k-mesh, 5 steps): 19 s on 4 vCPUs (AMD EPYC).", "r²SCAN+rVV10 relaxation (96 atoms, 2×2×2 k-mesh, 4 steps): 2.6 min on 16 vCPUs (AMD EPYC).", "r²SCAN+rVV10 single point with band energies, 3 runs (8 atoms): from 7 s (12 k-points, bands at 3 k-points) to 28 s (147 k-points, bands at 70 k-points) on 4 vCPUs (AMD EPYC), summing to 47 s.", "r²SCAN+rVV10 single point with band energies (96 atoms, 1 k-point, bands at 7 k-points): 1.9 min on 16 vCPUs (AMD EPYC).", "The learned potential PET-MAD, relaxations of the shaken end members, with the choice of their supercell (96 atoms): 57 s on 4 vCPUs (AMD EPYC).", "HSE06 single point with band energies, 2 runs (8 atoms, bands at 3 k-points): 37 s (12 k-points) and 43 s (75 k-points) on 16 vCPUs (AMD EPYC).", "HSE06 single point with band energies, 2 runs (8 atoms, bands at 3 k-points): 21 s (12 k-points) and 32 s (75 k-points) on 16 vCPUs (AMD EPYC).", "icet and the learned potential PET-MAD, search for a special quasirandom structure, and its relaxation to start DFT from (96 atoms): 37 s on 4 vCPUs (AMD EPYC).", "r²SCAN+rVV10+SOC single point with band energies (8 atoms, 12 k-points, bands at 3 k-points): 29 s on 4 vCPUs (AMD EPYC).", "r²SCAN+rVV10+SOC single point with band energies (96 atoms, 1 k-point, bands at 1 k-point): 2.2 min on 16 vCPUs (AMD EPYC).", "HSE06 single point with unfolded bands (96 atoms, 1 k-point, bands at 3 k-points): 69 min on 32 vCPUs (AMD EPYC).", "Together these used 40 vCPU-hours.", "Of these, the runs added for a random alloy's supercell (methods run: r²SCAN+rVV10, a learned potential, HSE06, r²SCAN+rVV10+SOC) used 40 vCPU-hours.", "A calculation may also rest on runs that weren't added for it.", "Its runs, timed or not, include those on its pure end members."]}}